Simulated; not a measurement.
{"formula": "BaAg2BiS4", "space_group": "I-42m", "property": "Bader charges", "method": {"name": "r²SCAN+rVV10, with Bader's analysis of the density", "program": "our DFT code", "known_error": "In our tests on over 100 crystals, our DFT code's and VASP's mean charges of an element differed by 0.01 e in the median, and by about 0.3 e at most, in perchlorates, where our DFT code's match a calculation with all the electrons."}, "notes": ["A Bader charge is not an oxidation state: in a salt it's usually smaller, and in an alloy it also counts how the atoms share the space.", "Our own script averages the atoms' charges, and gives any maximum of the density on a bond between two like atoms of a non-metal or metalloid to those atoms.", "Electrons between the atoms, as in an electride, count as an atom's unless the density has a maximum there.", "The values leave out spin–orbit coupling."], "structure": {"cell": {"a": 7.046, "c": 8.01}, "sites": [["Ag", "4d", 0, 0.5, 0.25], ["Ba", "2a", 0, 0, 0], ["Bi", "2b", 0, 0, 0.5], ["S", "8i", 0.2174, 0.2174, 0.2928]], "relaxed_in": "r²SCAN+rVV10", "starting_structure": "a calculated one from the Alexandria database"}, "values": {"mean_charges_e": {"Ag": 0.45, "Ba": 1.5, "Bi": 1.28, "S": -0.92}, "mean_basin_volumes_Å3": {"Ag": 21.9, "Ba": 25.4, "Bi": 24.2, "S": 26.3}}, "ground_state": {"method": "r²SCAN+rVV10", "program": "our DFT code", "energy_above_hull_meV_per_atom": 90, "magnetic_order": "none"}, "run_times": {"this_property": ["Our DFT code, r²SCAN+rVV10 single point with Bader charges (8 atoms, 432 k-points): 28 s on 4 vCPUs (AMD EPYC)."]}}